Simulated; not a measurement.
{"property": "binding energies and charge levels of a defect pair", "host": "rutile GeO₂", "formula": "GeO2", "space_group": "P4_2/mnm", "defect": "As on a site of Ge next to As on a site of Ge", "symbol": "As_Ge–As_Ge", "method": "The defects' values and the gaps are calculated by DFT, and not measured. The main ones are the hybrid HSE06's, with PBE0's and r²SCAN's beside them where those were obtained. The program is the DFT code, a plane-wave PAW code, at 420 eV, with one mean-value k-point in each supercell. In every functional the cell is held at r²SCAN's lattice, and the host's sites and the distances between them are r²SCAN's. At each charge r²SCAN relaxed many starts in the small cell (sites, bonds made or broken, spins and random moves), and the best of those in the main cell. HSE06 then relaxed the best few at the charges that might be stable, with further starts where a carrier might settle on one atom. PBE0, whose gap is wider, relaxed HSE06's lowest states again. Charged cells have Kumagai and Oba's correction (Phys. Rev. B 89, 195205), by our own code, with the static permittivity. Band edges are the perfect crystal's in the same functional, a hybrid's from a coarse mesh plus r²SCAN's change to a fine one, and they aren't shifted to the measured gap. As a check of the size, r²SCAN's lowest structures were relaxed again in the large cell. There is no spin–orbit coupling, dispersion term or vibrational energy. Each run's spin is collinear and fixed. Open shells with no net spin were tried only on dangling bonds in a covalent crystal, or where some moments had turned over by themselves. Holes on separate anions were mostly tried only with parallel spins, so their net spin is undecided.", "known_error": "Against 60 measured levels of pairs, most of them in Si and none a deep one in an oxide, this method's HSE06 missed by 0.09 eV on average and by at most 0.42, so close levels or spins may be in the wrong order, and 14 of the 60 came out metastable or at or beyond a band's edge. Against 18 measured binding energies HSE06 missed by 0.21 eV on average and by at most 0.74, nearly always binding too strongly. Other functionals' values weren't checked against measurements. Levels in wide-gap oxides and nitrides are probably less sure, since they move with the share of exact exchange. The large cell moved about 95% of r²SCAN's levels and bindings by 0.09 eV or less, though it tends to move a layered host's further. Searching 61 defects again, with three times the random moves, found a lower state in HSE06 for 5 of them, by 0.2 to 0.5 eV, and at 7 of 183 stable charges.", "definitions": "The two parts are nearest neighbours of their kinds of site, and an interstitial lies beside its partner or on an atom beside it. A binding energy is the separate parts' energy less the pair's, so it's positive where they attract. At a fixed charge the parts share it in the cheapest way that their counted states allow, which may leave a hole (h⁺) or an electron (e⁻) to the crystal. At a given Fermi level each has its own stable charge, and electrons come and go at that level. A neutral defect is the lowest of its neutral state and its charged ones with their carriers given to the crystal, at the band's edge or self-trapped. Each charge has the lowest sites, shape and spin that were found for it, so a level may join states on unlike sites. Levels are thermodynamic. Stable charges, structures and unlabelled values are HSE06's. A level at or just beyond an edge is of a localised state, and may lie inside the real gap, above all where HSE06's is too narrow. Another functional's values are for the same charges, from its own valence band, and may lie outside its own gap. They're left out where no such state was obtained in it, or its lowest isn't counted. A state isn't counted if a carrier has over 30% of its weight spread on the far half of the atoms, so shallow, hydrogen-like levels are missing, and such a donor or acceptor shows as charged across the gap. Nor is one in which the host breaks down at an extreme charge, by joining its anions with more holes than the parts bring or by further atoms leaving their sites, though most that have a milder charge's shape do count, as do most pairs with v_O at +2. Such states weren't searched in full. A state's energy is its cell's less the perfect cell's, with its electrons exchanged at the valence band's top and no reservoir for its atoms. Its nearest atoms are in Å from its middle. An atom's moment is the spin in its share of the cell, which can be a neighbour's dangling bond's. A small v is a vacancy.", "notes_with_values_in_HSE06_unless_they_name_another_method": [], "band_gap_eV": {"HSE06": 3.74, "PBE0": 4.47, "r2SCAN": 2.52}, "binding_energies": {"at_fixed_charge": [{"reaction": "As_Ge(+1) + As_Ge(+1) → As_Ge–As_Ge(+2)", "binding_eV": {"HSE06": -0.33, "PBE0": -0.33, "r2SCAN": -0.33, "r2SCAN_in_the_large_cell": -0.32}}, {"reaction": "As_Ge(-1) + As_Ge(+1) → As_Ge–As_Ge(0)", "binding_eV": {"HSE06": 0.65, "PBE0": 0.65, "r2SCAN": 0.65, "r2SCAN_in_the_large_cell": 0.57}}], "by_fermi_level_in_HSE06": [{"fermi_level": "the valence band's top", "reaction": "As_Ge(+1) + As_Ge(+1) → As_Ge–As_Ge(+2)", "binding_eV": {"HSE06": -0.33}}, {"fermi_level": "mid-gap", "reaction": "As_Ge(+1) + As_Ge(+1) → As_Ge–As_Ge(+2)", "binding_eV": {"HSE06": -0.33}}, {"fermi_level": "the conduction band's bottom", "reaction": "As_Ge(-1) + As_Ge(-1) → As_Ge–As_Ge(0) + 2 e⁻", "binding_eV": {"HSE06": 0.39}}], "between_neutral_defects_in_HSE06": {"binding_eV": {"HSE06": 0.91}, "with_their_carriers_in_the_crystal": ["As_Ge(+1)"]}, "further_apart_in_r2SCAN": {"charge": 2, "about": "Some pairings beyond nearest neighbours, on the nearest pair's kinds of site, each relaxed once at its spin, with no search. A negative energy means that it's bound more strongly.", "pairings": [{"sites_apart_Å": 4.41, "energy_above_the_nearest_pair_eV": {"r2SCAN": -0.11}}]}}, "stable_charges_in_HSE06": [2, 0], "charge_transition_levels": [{"transition": "(+2/0)", "above_valence_band_eV": {"HSE06": 3.12, "PBE0": 3.51, "r2SCAN": 2.19, "r2SCAN_in_the_large_cell": 2.19}, "below_conduction_band_in_HSE06_eV": 0.62}], "levels_of_metastable_charges_between": [{"transition": "(+2/+1)", "above_valence_band_eV": {"HSE06": 3.37, "r2SCAN": 2.33}, "below_conduction_band_in_HSE06_eV": 0.37}, {"transition": "(+1/0)", "above_valence_band_eV": {"HSE06": 2.87, "r2SCAN": 2.05}, "below_conduction_band_in_HSE06_eV": 0.87}], "levels_at_or_just_beyond_an_edge_in_HSE06": [{"transition": "(0/-2)", "above_valence_band_eV": {"HSE06": 4.07, "r2SCAN": 3.15}, "below_conduction_band_in_HSE06_eV": -0.33}], "parts_alone": {"As_Ge": {"stable_charges_in_HSE06": [1, -1], "charge_transition_levels": [{"transition": "(+1/-1)", "above_valence_band_eV": {"HSE06": 3.61, "PBE0": 4.0, "r2SCAN": 2.68, "r2SCAN_in_the_large_cell": 2.64}, "below_conduction_band_in_HSE06_eV": 0.13}], "levels_of_metastable_charges_between": [{"transition": "(0/-1)", "above_valence_band_eV": {"HSE06": 3.42, "PBE0": 3.81, "r2SCAN": 2.59}, "below_conduction_band_in_HSE06_eV": 0.32}]}}, "states": [{"method": "HSE06", "charge": 2, "stable_for_fermi_levels_eV": [0.0, 3.12], "net_spin_μB": 0, "structure": "One As lies on a 6-fold site of Ge, with 6 O at 1.82 to 1.92 Å. One As lies on a 6-fold site of Ge, with 6 O at 1.81 to 1.87 Å. Those two atoms are 3.46 Å apart.", "energy_eV": {"HSE06": -1123.125}, "of_which_Kumagai_Oba_correction_eV": 0.61, "nearest_atoms": ["As 1.11 -1.11 0.72", "As -1.11 1.11 -0.72", "O -1.93 1.93 0.68", "O -1.95 1.95 -2.10", "O 0.24 -1.91 2.10", "O 0.26 -1.93 -0.66", "O 1.91 -0.24 2.10", "O 1.93 -0.26 -0.66", "O -0.27 0.27 -2.10", "O 2.41 -2.41 0.73", "O 0.20 2.42 -0.71", "O -2.42 -0.20 -0.71", "O -0.24 0.24 0.69"], "next_state_found": {"method": "HSE06", "higher_by_eV": {"HSE06": 0.14}, "net_spin_μB": 0, "structure": "One As lies on a 6-fold site of Ge, with 6 O at 1.81 to 1.86 Å. One As lies on a 6-fold site of Ge, with 6 O at 1.81 to 1.86 Å. Those two atoms are 2.90 Å apart."}}, {"method": "HSE06", "charge": 1, "stable_for_fermi_levels_eV": null, "net_spin_μB": 1, "structure": "One As lies on a 6-fold site of Ge, with 6 O at 1.87 to 2.01 Å. One As lies on a 6-fold site of Ge, with 6 O at 1.81 to 1.87 Å. Those two atoms are 2.96 Å apart. Its largest moments, in μB, are 0.28 on As, 0.10 on O and 0.10 on O.", "energy_eV": {"HSE06": -1119.753}, "of_which_Kumagai_Oba_correction_eV": 0.19}, {"method": "HSE06", "charge": 0, "stable_for_fermi_levels_eV": [3.12, 3.74], "net_spin_μB": 0, "structure": "One As lies on a 6-fold site of Ge, with 6 O at 1.93 to 2.17 Å. One As lies on a 6-fold site of Ge, with 6 O at 1.76 to 1.89 Å. Those two atoms are 3.01 Å apart.", "energy_eV": {"HSE06": -1116.88}, "of_which_Kumagai_Oba_correction_eV": 0, "nearest_atoms": ["As 0.00 0.00 1.50", "As 0.00 0.00 -1.50", "O 0.89 -0.88 -0.27", "O -0.88 0.89 -0.27", "O -0.84 0.84 -2.91", "O 0.84 -0.84 -2.91", "O 1.34 1.33 -1.49", "O -1.33 -1.33 -1.49", "O -0.88 0.88 2.99", "O 0.88 -0.88 2.99", "O -1.44 -1.44 1.43", "O 1.44 1.44 1.42"], "next_state_found": {"method": "HSE06", "higher_by_eV": {"HSE06": 0.21}, "net_spin_μB": 0, "structure": "One As lies on a 6-fold site of Ge, with 6 O at 1.94 to 2.16 Å. One As lies on a 6-fold site of Ge, with 6 O at 1.77 to 1.87 Å. Those two atoms are 3.49 Å apart."}}, {"method": "HSE06", "charge": -1, "stable_for_fermi_levels_eV": null, "net_spin_μB": 1, "structure": "One As lies on a 6-fold site of Ge, with 6 O at 1.95 to 2.14 Å. One As lies on a 6-fold site of Ge, with 6 O at 1.79 to 2.06 Å. Those two atoms are 3.44 Å apart. Its largest moments, in μB, are 0.29 on As, 0.11 on O and 0.11 on O.", "energy_eV": {"HSE06": -1112.517}, "of_which_Kumagai_Oba_correction_eV": 0.066}, {"method": "HSE06", "charge": -2, "stable_for_fermi_levels_eV": null, "net_spin_μB": 0, "structure": "One As lies on a 6-fold site of Ge, with 6 O at 2.01 to 2.08 Å. One As lies on a 6-fold site of Ge, with 6 O at 1.85 to 2.17 Å. Those two atoms are 3.40 Å apart.", "energy_eV": {"HSE06": -1108.737}, "of_which_Kumagai_Oba_correction_eV": 0.414}], "search": {"charges_tried": [-2, -1, 0, 1, 2], "r2SCAN_relaxations_in_the_small_cell": 216, "r2SCAN_relaxations_in_the_main_cell": 19, "HSE06_relaxations": 8}, "host_crystal": {"lattice": "relaxed in r²SCAN", "primitive_cell_Å": ["0.0000 0.0000 2.8698", "4.4105 0.0000 0.0000", "0.0000 4.4105 0.0000"], "atoms_Å": ["Ge 0.0000 0.0000 0.0000", "Ge 2.2052 2.2052 1.4349", "O 1.3496 1.3496 0.0000", "O 3.0609 3.0609 0.0000", "O 0.8556 3.5549 1.4349", "O 3.5549 0.8556 1.4349"], "static_permittivity_in_r2SCAN_xx_yy_zz": [14.1, 14.1, 10.4], "supercells": {"small": {"atoms": 84, "nearest_image_Å": 9.7}, "main": {"atoms": 144, "nearest_image_Å": 12.3, "matrix": [[3, 0, 2], [-3, 2, 0], [-3, 0, 2]], "k_point": [0.23, -0.23, 0.25]}, "large": {"atoms": 360, "nearest_image_Å": 16.4}}}, "run_times": ["search of many r²SCAN relaxations, four at a time, in the small cell, 7 runs (84 atoms): 581 to 1,269 s each on 16 vCPUs (AMD EPYC).", "r²SCAN relaxation, in the main cell, 21 runs: 36 to 202 s each on 8 vCPUs (AMD EPYC, Intel Xeon).", "HSE06 band edges, in the primitive cell (6 atoms): 9 s on 32 vCPUs (AMD EPYC).", "r²SCAN band edges, in the primitive cell, 2 runs (6 atoms): 5 to 11 s each on 32 vCPUs (AMD EPYC).", "HSE06 relaxation, in the main cell, 9 runs: 5 to 11 s each on one H100.", "r²SCAN relaxation, in the large cell, 3 runs: 5 to 7 s each on one H100.", "PBE0 relaxation, in the main cell, 3 runs: 5 to 6 s each on one H100.", "PBE0 band edges, in the primitive cell (6 atoms): 12 s on 32 vCPUs (AMD EPYC)."]}